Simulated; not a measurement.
{"film": "amorphous InGaZnO₄ (cooled at 3 K/ps)", "defect": "an oxygen vacancy", "method": "Plane-wave PAW DFT in VASP 6.6.1, with the potentials In_d, Ga_d_GW, Zn, O and H, at 450 eV, in a periodic amorphous cell of about 72 metal atoms, made self-consistent at the one k-point (¼, ¼, ¼). Each run begins with a rough one in PBEsol, which in a charged cell gives a BRMIX warning, as it starts from neutral atoms. Every run is a single point at a structure that r²SCAN relaxed in our DFT code, in a cell that a learned potential had quenched. A defect's structure is a minimum from a search about one site. It needn't be the lowest there, nor its charge the stable one. The cell has one defect for about 100 O, and a uniform background cancels any charge. Its O are matched to the perfect film's by the least movement, which also names any vacant site, and a distance from the defect is from the nearest of that site and its H. The O K edge is the absorption of X-rays by one O's 1s electron, in the dipole approximation, as the mean of three polarisations. The cell is made self-consistent, without spin, with a whole 1s electron or half of one taken from that O and from the cell, in the meta-GGA r²SCAN or LAK. With that density held, the empty levels are found at four special k-points. A line's energy is its level, plus the cost in total energy of the whole hole in the same functional, plus one constant for each method, which puts crystalline ZnO's highest peak at 537.6 eV, the median of seven published spectra, which span 1.1 eV. Lines are Gaussians, 1 eV wide at half height, and there are no vibrations or excitations of a second electron. Everything is for 528 to 548 eV. The edge is where the cross-section first reaches 0.25 Mb, the mean energy is weighted by it, and a peak is a maximum that stands out by 3% of the highest. An initial-state shift is the depth of r²SCAN's 1s level with no hole, less the mean in the perfect cell. For that, the levels of the half of the atoms that lie furthest from the defect are aligned with the perfect cell's. The O is the hydroxyl's, or at a vacancy the one within 4 Å whose level the vacancy changes most, up or down. It's compared with the O at the same site of the perfect film. A film's spectrum would be the mean over all its O. In, Ga and Zn count as bonded to O within 2.65, 2.35 and 2.5 Å, and to H within 2.45, 2.2 and 2.25, and H to O within 1.3.", "film's_making": "The film is modelled by 8 cubic, periodic and stoichiometric cells of 168 atoms, with no surface and no hydrogen of their own. A learned potential cooled each from a melt, at 3 K/ps from 1,900 to 700 K, at no pressure. r²SCAN relaxed the cells to zero pressure, though a cube keeps a shear stress of about 1 GPa, and aged them: it put a vacancy (neutral, and +2) or a proton at each O, or a hydride beside each metal atom, relaxed, undid that and relaxed again, and kept any form that was over 0.04 eV lower with no O–O or metal–metal bond. A wider search can still find lower ones. A sputtered or ALD film isn't made so, and its structure may differ.", "known_errors": "At three sites in r²SCAN with a whole hole, a 3×3×3 mesh in place of the four k-points changed the cross-section by 1% on average, and moved the edge and peaks by at most 0.1 eV, though a faint peak can come or go. No larger cell was tried, and no second code has repeated a spectrum.", "lab_check": "Six measured peaks of crystalline β-Ga₂O₃, In₂O₃ and Mg(OH)₂ were compared with our nearest ones. On the scale that we had fixed beforehand, from the highest peaks of ZnO and MgO, r²SCAN's with a whole hole were 1.0 eV off on average, or 30% of the peaks' spacing, which misses our bar of 15%. That matched different peaks of MgO, so after seeing the spectra we set the scale here on ZnO alone. On it the miss is 0.5 eV (15%) with a whole hole in either functional, which is no fresh test. Half a hole does as well on the oxides, but gives no separate first peak in the hydroxide. The heights weren't checked, and we found no measured spectrum of a film like these or of a defect.", "series": "O K edges: oxygen vacancies in amorphous InGaZnO₄ (cooled at 3 K/ps)", "cell": {"name": "cell 7, site 114", "atoms_with_no_defect": "In24 Ga24 Zn24 O96", "side_Å": 12.9, "film's_density_g/cm³": 5.88}, "charge": "0", "metals_about_the_vacant_site_in_the_perfect_film": "In3Zn", "atoms_within_4_Å_of_the_defect_or_described_below,_by_their_numbers_in_this_cell,_xyz_in_Å": "the vacant site: 0.00 0.00 0.00; In 4: 1.08 -0.38 -0.83; In 19: -0.53 0.64 1.82; O 101: -1.79 1.75 0.56; O 153: 0.30 0.81 -2.42; O 82: 2.35 1.34 -0.26; O 135: 1.26 -2.38 0.32; In 16: -1.16 2.00 -1.43; Zn 51: -0.68 -2.57 0.60; O 126: -1.40 -1.46 2.08; O 154: 0.97 2.17 1.90; Ga 36: 2.43 0.95 1.64; O 132: 1.33 -0.35 2.78; O 115: -3.06 -0.62 -0.47; O 163: 1.93 -1.71 -2.31; Ga 43: 2.15 -1.96 1.99; O 130: 3.30 -0.70 1.15; O 124: -1.62 -3.07 -0.98; Zn 57: -3.24 -1.20 1.34", "about_this_form": ["In r²SCAN this form's highest filled level lies over the conduction edge or within 0.3 eV of it, so in a larger cell the band may take its electrons."], "O": "atom 101", "is": "the most changed O within 4 Å", "neighbours_(and_how_many_O_each_metal_has)": "Ga at 1.86 Å (5 O), In at 2.10 Å (5 O), In at 2.10 Å (5 O)", "from_the_defect_Å": 2.57, "in_the_perfect_film": "Ga at 1.83 Å (5 O), In at 2.10 Å (6 O), In at 2.15 Å (5 O)", "moved_from_there_Å": 0.15, "initial-state_shift_in_r²SCAN_eV": -0.19, "of_which_the_change_from_the_perfect_film_eV": 0.42, "absorption_in_the_perfect_film": {"cross-section_in_Mb_at_every_0.5_eV_from_528_eV": {"r²SCAN, whole hole": "0.00 0.00 0.00 0.00 0.00 0.02 0.06 0.17 0.38 0.61 0.74 0.75 0.68 0.62 0.52 0.52 0.71 0.80 0.79 0.85 0.90 0.88 0.85 0.78 0.66 0.59 0.56 0.51 0.44 0.37 0.31 0.31 0.31 0.30 0.31 0.31 0.34 0.35 0.34 0.34 0.36", "r²SCAN, half a hole": "0.00 0.00 0.00 0.00 0.02 0.05 0.11 0.24 0.42 0.58 0.71 0.73 0.68 0.61 0.52 0.62 0.75 0.78 0.85 0.92 0.95 0.99 1.06 1.02 0.89 0.81 0.76 0.69 0.60 0.49 0.42 0.38 0.36 0.36 0.36 0.39 0.40 0.39 0.38 0.40 0.42", "LAK, whole hole": "0.00 0.00 0.00 0.00 0.00 0.02 0.06 0.18 0.38 0.58 0.71 0.74 0.69 0.63 0.52 0.53 0.70 0.77 0.75 0.80 0.86 0.85 0.81 0.74 0.62 0.56 0.54 0.51 0.44 0.38 0.33 0.32 0.31 0.30 0.30 0.31 0.33 0.34 0.33 0.33 0.35"}, "peaks_in_eV_(and_Mb)": {"r²SCAN, whole hole": "533.3 (0.75), 538.1 (0.90)", "r²SCAN, half a hole": "533.3 (0.74), 539.1 (1.06)", "LAK, whole hole": "533.4 (0.74), 538.1 (0.86)"}, "edge_eV": {"r²SCAN, whole hole": 531.71, "r²SCAN, half a hole": 531.53, "LAK, whole hole": 531.7}, "mean_energy_eV": {"r²SCAN, whole hole": 538.63, "r²SCAN, half a hole": 538.9, "LAK, whole hole": 538.63}}, "absorption_with_the_defect": {"cross-section_in_Mb_at_every_0.5_eV_from_528_eV": {"r²SCAN, whole hole": "0.00 0.00 0.00 0.00 0.01 0.04 0.12 0.30 0.54 0.65 0.67 0.68 0.67 0.67 0.62 0.63 0.73 0.78 0.77 0.74 0.71 0.73 0.75 0.71 0.63 0.57 0.56 0.53 0.45 0.37 0.30 0.28 0.28 0.31 0.34 0.35 0.36 0.36 0.35 0.36 0.40", "r²SCAN, half a hole": "0.00 0.00 0.00 0.01 0.04 0.09 0.18 0.40 0.61 0.67 0.66 0.64 0.67 0.69 0.67 0.73 0.81 0.87 0.92 0.85 0.79 0.81 0.86 0.87 0.82 0.79 0.77 0.70 0.59 0.46 0.37 0.33 0.34 0.36 0.38 0.40 0.42 0.40 0.39 0.44 0.45", "LAK, whole hole": "0.00 0.00 0.00 0.00 0.01 0.04 0.13 0.31 0.52 0.62 0.65 0.68 0.68 0.67 0.61 0.63 0.72 0.73 0.73 0.69 0.67 0.71 0.73 0.69 0.60 0.55 0.54 0.51 0.45 0.37 0.32 0.29 0.29 0.31 0.34 0.35 0.35 0.35 0.34 0.36 0.39"}, "peaks_in_eV_(and_Mb)": {"r²SCAN, whole hole": "533.4 (0.68), 536.6 (0.78), 538.9 (0.75)", "r²SCAN, half a hole": "532.6 (0.67), 536.9 (0.93), 539.3 (0.87), 546.0 (0.42)", "LAK, whole hole": "534.1 (0.68), 536.3 (0.74), 538.9 (0.73)"}, "edge_eV": {"r²SCAN, whole hole": 531.39, "r²SCAN, half a hole": 531.19, "LAK, whole hole": 531.37}, "mean_energy_eV": {"r²SCAN, whole hole": 538.54, "r²SCAN, half a hole": 538.69, "LAK, whole hole": 538.54}}, "change_from_the_perfect_film_eV": {"edge": {"r²SCAN, whole hole": -0.32, "r²SCAN, half a hole": -0.34, "LAK, whole hole": -0.33}, "mean energy": {"r²SCAN, whole hole": -0.09, "r²SCAN, half a hole": -0.22, "LAK, whole hole": -0.09}}, "run_times": ["r²SCAN ground state, with core levels and field gradients, in VASP, 2 runs (167 to 168 atoms): 551 to 1,044 s each on 16 vCPUs (AMD EPYC, Intel Xeon).", "r²SCAN single point with a core hole, and its absorption at that density, in VASP, 2 runs (167 to 168 atoms): 2,070 to 2,134 s each on 16 vCPUs (AMD EPYC, Intel Xeon).", "r²SCAN single point with half a core hole, and its absorption at that density, in VASP, 2 runs (167 to 168 atoms): 1,866 to 2,848 s each on 16 vCPUs (Intel Xeon).", "LAK single point with a core hole, and its absorption at that density, in VASP, 2 runs (167 to 168 atoms): 2,146 to 3,042 s each on 16 vCPUs (Intel Xeon).", "LAK ground state, with core levels and field gradients, in VASP, 2 runs (167 to 168 atoms): 836 to 1,050 s each on 16 vCPUs (AMD EPYC, Intel Xeon)."]}